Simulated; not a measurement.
{"formula": "MnP2O7", "space_group": "P-1", "property": "magnetocrystalline anisotropy and orbital moments", "method": {"name": "r²SCAN with spin–orbit coupling, in the projected form, by second variation", "program": "dft", "known_error": "On insulators with first-row d³ or high-spin d⁵ ions in our tests, it missed the measured anisotropy by up to 0.35 meV per magnetic atom. On eight of those in the DFT code, second variation missed by up to 0.13 meV, which was half of that crystal's measured value, and gave the wrong sign for one with a tiny anisotropy. r²SCAN has no unique form for spins that can tilt. On 60 random magnets with small cells, in the DFT code but with older PAW data and coarser k-meshes, the spin–orbit part in its multicollinear form, which we trust less, differed from the projected form's by a median of 21%, and had the other sign for 6. In the projected form, second variation came within 10% of self-consistent runs for 56 of the 58 of those that had both."}, "notes": ["These values belong to the calculated collinear order, which may well not be the real one, and another order would have others.", "The anisotropy is for 0 K, and includes the dipolar energy. We haven't tested the orbital moments against measurements.", "The remaining notes are on the crystal's structure and ground state.", "In our tests on oxides, the gap in r²SCAN with a U missed measured ones by 0.5 eV on average, and was about as often too wide as too narrow.", "r²SCAN+U can choose the wrong magnetic order, or give one to a crystal that really has none."], "caution": "Some of these results are doubtful; see the notes after them.", "structure": {"cell": {"a": 4.83, "b": 6.637, "c": 8.211, "alpha": 66.85, "beta": 89.54, "gamma": 89.42}, "sites": [["Mn", "2i", 0.2455, 0.2243, 0.238], ["P", "2i", 0.2514, 0.1036, 0.6584], ["P", "2i", 0.2664, 0.4424, 0.8239], ["O", "2i", 0.0535, 0.9565, 0.3123], ["O", "2i", 0.0786, 0.6377, 0.7296], ["O", "2i", 0.1527, 0.2823, 1.0002], ["O", "2i", 0.2798, 0.3206, 0.6929], ["O", "2i", 0.35, 0.1753, 0.4688], ["O", "2i", 0.4362, 0.4918, 0.1631], ["O", "2i", 0.4385, 0.9295, 0.7888]], "relaxed_in": "r²SCAN+U (U = 1.7 eV on Mn)", "starting_structure": "a calculated one from the Materials Project"}, "values": {"anisotropy_constant_MJ_per_m3": 0.031, "anisotropy_energy_meV_per_magnetic_atom": 0.023, "easy_axis": "[0.13 1 0.35]", "hard_axis": "[−0.13 −0.87 1]", "direction_is_clear_of_the_known_error": false, "spin_magnetisation_T": 0.29, "orbital_moments_μB": {"spins along [0.13 1 0.35]": {"Mn": -0.017}, "spins along [1 −0.09 0.03]": {"Mn": -0.017}}}, "ground_state": {"method": "r²SCAN+U", "program": "dft", "energy_above_hull_meV_per_atom": 9, "magnetic_order": "ferromagnetic", "kind_of_order_is_decided_in_this_method": false}, "notes_on_the_results": {"notes": ["Spin–orbit coupling is added to the collinear state by second variation. In r²SCAN the spin moments within atomic spheres are Mn 2.46 μB. This calculation leaves out the U, so its moments and gap differ from the ground state's. Without spin–orbit coupling, and on a rough k-mesh, the gap is about 2.5 eV.", "The easiest direction comes out as [0.13 1 0.35]. Spins along [1 −0.09 0.03] cost 0.0235 meV per magnetic atom more, and along [−0.13 −0.87 1], the hardest, 0.0271. The barrier between the first two is K = 0.0311 MJ/m³, to within about 0.0001 from the k-points and their smearing. K is less than semilocal functionals usually miss by in an insulator, so which direction is easier isn't settled.", "In meV per magnetic atom, the energy along [1 −0.09 0.03] less that along [0.13 1 0.35] is made of +0.0326 from spin–orbit coupling in second variation and −0.0091 from the dipolar fields between the atoms (without a sample's shape). Half the change in each element's spin–orbit energy is Mn +0.0255, P +0.0013, O +0.0060. That splits what two elements cause together equally between them, and would add up to the first part if second order were exact.", "Orbital moments are means over a site's atoms, projected on orthogonalised (Löwdin) atomic orbitals, in second variation, and positive where parallel to the atom's spin.", "The anisotropy field 2|K|/M would be 0.270 T and the hardness 0.68, but no field, magnetic hardness or energy product is given as a value, since K's sign isn't settled.", "The dipolar part is summed over the spin density of the run without spin–orbit coupling. It leaves out each atom's field on itself, taking an atom to be all the points that lie nearest to it. With touching spheres as the atoms, it would be −0.0100 meV per magnetic atom, in place of −0.0091.", "In its projected form, r²SCAN sees the spin density only along the direction that is being tested, so a tilt of the spins away from that direction has no exchange field.", "The finest k-mesh has 360 points, with a smearing of 0.05 eV. The directions are compared by their free energies at that smearing. The PAW data and the cutoff, of 594 eV, are the defaults of the DFT code.", "The remaining notes are on the crystal's structure and ground state.", "The crystal lies 9 meV per atom above another structure of this formula, one from the Materials Project in space group P-1 too but with its atoms arranged differently.", "The magnetic order is undecided, since the lowest states are too close to rank with confidence.", "The gap depends on the order: in r²SCAN+U and on the same k-points, another state, with opposed spins and no net moment, has a gap that is 0.09 eV wider."]}, "run_times": {"this_property": ["r²SCAN single point (20 atoms, 45 k-points, spin-polarised): 22 s on 4 vCPUs (Intel Xeon).", "NumPy and SciPy, dipolar sum over the spin density: 14 s on 4 vCPUs (Intel Xeon).", "r²SCAN single point with force-theorem magnetic anisotropy, continued from the converged state (20 atoms, 45 k-points, 360-point k-mesh for the non-self-consistent bands, spin-polarised): 3.4 min on 4 vCPUs (Intel Xeon).", "Together these used 16 vCPU-minutes."]}}